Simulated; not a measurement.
{"formula": "YAgMgTe3", "space_group": "P2_1/m", "property": "band gap", "method": {"name": "HSE06, without phonons or spin–orbit coupling, but for the values that name the coupling", "program": "dft", "known_error": "In our tests on 80 compounds of Cu or Ag, HSE06 missed the measured gap by 0.35 eV on average, and was usually too narrow."}, "notes": ["HSE06's band edges were sought on its k-mesh, at points where the ground state's bands lie at or near their edges, and where its own levels pointed to a narrower gap. So a place that symmetry doesn't fix is usually taken from those bands, and is only rough.", "The change that spin–orbit coupling makes to the gap is from HSE06 made self-consistent with it.", "Coordinates of k are in the reciprocal axes of the conventional cell."], "structure": {"cell": {"a": 8.394, "b": 4.189, "c": 9.517, "beta": 103.34}, "sites": [["Ag", "2e", 0.0858, 0.25, 0.0785], ["Y", "2e", 0.1922, 0.25, 0.7458], ["Mg", "2e", 0.667, 0.25, 0.6679], ["Te", "2e", 0.0859, 0.25, 0.3707], ["Te", "2e", 0.5834, 0.25, 0.3547], ["Te", "2e", 0.7197, 0.25, 0.9936]], "relaxed_in": "r²SCAN+rVV10", "starting_structure": "a calculated one from the Alexandria database"}, "values": {"band_gap_eV": 1.08, "gap_type": "indirect", "valence_top_at": "Γ", "conduction_bottom_at": "zone-boundary point k = (0, 0, 0.5)", "least_direct_gap_eV": 1.18, "least_direct_gap_at": "near k = (0, 0, 0.24)", "band_gap_with_spin_orbit_eV": 0.87, "least_direct_gap_with_spin_orbit_eV": 1.03}, "ground_state": {"method": "r²SCAN+rVV10", "program": "dft", "energy_above_hull_meV_per_atom": 47, "band_gap_eV": 0.75, "band_gap_with_spin_orbit_eV": 0.58, "magnetic_order": "none"}, "run_times": {"this_property": ["HSE06 single point with band energies, 2 runs (12 atoms): 14 s (12 k-points, bands at 2 k-points) and 41 s (48 k-points, bands at 6 k-points) on 16 vCPUs (AMD EPYC).", "HSE06 single point (12 atoms, 48 k-points): 29 s on 16 vCPUs (AMD EPYC).", "HSE06+SOC single point with band energies (12 atoms, 12 k-points, bands at 2 k-points): 45 s on 32 vCPUs (AMD EPYC).", "Together these used 46 vCPU-minutes."]}}